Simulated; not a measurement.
{"formula": "LaNiSn", "space_group": "Pnma", "property": "dilute substitutional solute", "of": {"solute": "Mn"}, "method": {"name": "r²SCAN supercell, relaxed in a fixed cell and corrected for its strain", "program": "dft", "known_error": "In pure non-magnetic metals, plain r²SCAN missed 22 measured heats of solution by 0.13 eV on average and up to 0.5, 32 changes of volume by 0.6 Å³ and up to 3.8, with transition metals' the worst, and 18 bindings with a vacancy by 0.07 eV and up to 0.2, and all three heats at saturation were 0.3 to 0.7 eV too high; no compound was checked."}, "notes": ["One atom of Mn took the place of one of Ni or Sn or La in a supercell of 48 atoms that repeats every 10.7 Å, and the atoms were relaxed in the fixed cell. Each of three unlike sites was calculated.", "The values leave out spin–orbit coupling."], "values": {"replaces": "Ni", "heat_of_solution_from_its_element_eV": 0.43, "chemical_potential_of_the_replaced_atom_for_that_heat_from_its_element_eV": -0.09, "heat_of_solution_at_saturation_eV": 0.96, "change_of_volume_Å3_per_solute_atom": 8.9, "solute_moment_μB": 3.9}, "structure": {"cell": {"a": 7.856, "b": 4.747, "c": 7.216}, "sites": [["La", "4c", 0.0355, 0.25, 0.1859], ["Ni", "4c", 0.3293, 0.25, 0.9262], ["Sn", "4c", 0.1782, 0.25, 0.6045]], "relaxed_in": "r²SCAN", "starting_structure": "a calculated one from the Materials Project"}, "ground_state": {"method": "r²SCAN", "program": "dft", "energy_above_hull_meV_per_atom": 3, "magnetic_order": "none"}, "notes_on_the_results": {"notes": ["Its heat of solution on Ni is 0.43 eV, counted from antiferromagnetic δ-Mn (space group Im-3m, lower in r²SCAN than its usual form). That is for the growth of the host that favours the solute most, with a chemical potential, counted from the element at 0 K, of −0.09 eV for Ni, in equilibrium with solid LaNi₅ from the Materials Project, solid La₄Sn₃ (structure by analogy) and solid La₄Ni₂Sn₅ (structure by analogy). The heat would be 0.88 eV on Sn and 1.12 eV on La, in the growth that favours each. At saturation the heat on Ni is 0.96 eV, with chemical potentials, counted from the elements at 0 K, of −0.53 eV for Mn and −0.09 eV for Ni, in equilibrium with solid LaNi₅ from the Materials Project, solid La₄Sn₃ (structure by analogy), solid La₄Ni₂Sn₅ (structure by analogy) and solid MnNi₃ from the Materials Project. That heat depends on how stable solid La₄Sn₃ and solid La₄Ni₂Sn₅ really are, for which only a predicted structure was used. The higher the heat at saturation, the less dissolves.", "With the Mn on Ni, relaxing moves the nearest atoms: 4 Sn by 0.08 Å outwards on average; 3 La by 0.08 Å outwards on average. The Mn ends 0.06 Å off the site, and as nearest neighbours has 4 Sn at 2.71 to 2.78 Å and 4 La at 3.13 to 3.24 Å. By the cell's stress and the host's bulk modulus, each atom of Mn would swell the crystal by 8.9 Å³, or 40% of a mean atom's volume. For the fixed cell's strain, 0.01 eV has been taken off its energy there. The Mn has a moment of 3.87 μB. A real solute's may fluctuate or be screened, which this calculation can't show, and its size and heat depend on it. The cell has a net moment of 3.70 μB, along the solute's.", "On Sn the Mn would change the volume by −5.1 Å³, has a moment of 4.02 μB, and has 4 Ni at 2.56 to 2.69 Å. On La it would change the volume by −11.4 Å³, ends 0.56 Å off the site, has a moment of 4.18 μB, and has 4 Ni at 2.67 to 3.17 Å and 5 Sn at 2.79 to 3.19 Å.", "No site between the atoms was calculated. Each cell was relaxed again after the Mn had been pushed 0.3 Å off its place, so that no symmetry could hold it. That gained no more than 0.02 eV. A lower form may still have been missed. Zero-point motion and the entropy of vibrations are left out."]}, "run_times": {"this_property": ["Choice of a supercell: 3 s on 16 vCPUs (AMD EPYC).", "r²SCAN single point, 9 runs: from 19 s (12 atoms, 512 k-points) to 7.7 min (48 atoms, 128 k-points, spin-polarised) on 16 vCPUs (AMD EPYC), summing to 25 min.", "r²SCAN relaxation in a fixed cell, 12 runs (48 atoms, 16 k-points): from 47 s (4 steps) to 3.0 min (spin-polarised, 5 steps) on 16 vCPUs (AMD EPYC), summing to 22 min.", "Together these used 12 vCPU-hours.", "Its runs, timed or not, include those on the perfect crystal, but not any shared ones behind its elements' energies and its competing phases."]}}